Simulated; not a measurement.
{"formula": "La8GaGe5", "space_group": "I-4", "property": "plasma frequency and Fermi velocity", "method": {"name": "r²SCAN", "program": "The DFT code and BoltzTraP2 26.3.1", "known_error": "In our tests on 28 metals, its plasma frequencies missed the measured ones by 13% in the median and were mostly too high, most of all in the magnets Fe and FeSn, at 1.7 and 2.6 times the measured."}, "notes": ["BoltzTraP2 interpolated the bands from 192 irreducible k-points. The sums over the Fermi surface are at 300 K, without spin–orbit coupling. The plasma frequency is Drude's, unscreened. All electrons are taken to have one mean free path λ, which isn't calculated. Correlations that make electrons heavier are left out.", "These are the figures of the magnetic order that is given, and can change much with that order."], "caution": "The crystal's structure or ground state is in some doubt; see the notes after the results.", "values": {"plasma_frequency_eV": 1.34, "rms_fermi_velocity_1e5_m_per_s": 1.96, "resistivity_times_mean_free_path_1e-16_ohm_m2": 59.7, "lowest_plasma_frequency_eV": 1.26, "highest_plasma_frequency_eV": 1.38, "resistivity_times_mean_free_path_along_best_axis_1e-16_ohm_m2": 59.6, "resistivity_times_mean_free_path_along_worst_axis_1e-16_ohm_m2": 59.7, "spin_polarisation_of_current_percent": -16}, "structure": {"cell": {"a": 9.385, "c": 9.418}, "sites": [["La", "8g", 0.0666, 0.32, 0.9418], ["La", "8g", 0.0689, 0.1849, 0.3104], ["Ga", "2a", 0, 0, 0], ["Ge", "2c", 0, 0.5, 0.25], ["Ge", "8g", 0.1255, 0.2492, 0.6262]], "relaxed_in": "r²SCAN", "starting_structure": "a calculated one from the Alexandria database"}, "ground_state": {"method": "r²SCAN", "program": "dft", "energy_above_hull_meV_per_atom": 28, "magnetic_order": "ferromagnetic", "kind_of_order_is_decided_in_this_method": false}, "notes_on_the_results": {"notes": ["The plasma frequency is 1.38 eV in the ab plane and 1.26 along c, with a root mean square of 1.34.", "The resistivity times λ is 59.7 × 10⁻¹⁶ Ω m² in the ab plane and 59.6 along c, with a harmonic mean of 59.7.", "The mean plasma frequency is 0.87 eV for the majority spin and 1.02 eV for the minority spin, which add in squares. In these sums the two spins have 0.18 and 0.35 states per eV and atom, with root-mean-square velocities of 2.16 and 1.84 × 10⁵ m/s. With one relaxation time, the current's spin polarisation is 16%, in favour of the minority spin.", "The remaining notes are on the crystal's structure and ground state.", "The magnetic order is undecided, since no order with opposed spins was tried. DFT often gives a metal weak moments that the real one lacks, so this one's may not be real."]}, "run_times": {"this_property": ["r²SCAN single point with band energies, 5 runs (14 atoms, 6×6×6 k-mesh, spin-polarised): from 63 s (bands at 32 k-points) to 2.7 min (bands at 320 k-points) on 16 vCPUs, summing to 8.6 min.", "BoltzTraP2, band interpolation and Boltzmann transport, 3 runs (14 atoms, 12 bands): from 3 s (32 irreducible k-points) to 4 s (192 irreducible k-points) on 4 vCPUs (AMD EPYC), summing to 11 s.", "Together these used 2.3 vCPU-hours."]}}